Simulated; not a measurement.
{"material": "R-3m Sb(0001) on Pmmn Cu₃Sn(021)", "family": "joints between two conductors", "design": {"substrate": "Cu3Sn", "film": "Sb", "fit": 1}, "method": "One abrupt interface between two stoichiometric slabs in vacuum, at 0 K, with the film strained to the substrate. Indices are on the axes of each space group's standard setting. Each crystal was relaxed beforehand in r²SCAN+rVV10 in VASP. The learned potential PET-MAD ranked its faces and endings, and with D3 chose the arrangement, and but for magnetic metals and some other magnets set the film's thinning and inner displacements and each slab's far face, which DFT holds as they are. r²SCAN+rVV10 in our DFT code (PAW, 480 eV, dipole correction) relaxed up to 6 Å on each side of the interface, and the same atoms of each slab alone, for up to three pairs of endings. The values are those of the pair with the highest work of separation less the cost of its two cuts, which is the potential's less what the bare slabs gain in DFT.", "check_against_measurements": {"summary": "The works were compared with published values for 30 pairs. The 6 pairs of solid elements, whose values rest on estimated surface energies, were 0.27 J/m² off (root mean square), but the 24 of a metal on a carbide, nitride or boride, mostly measured as liquid drops and then raised by 28% (the median by which the solid metals' calculated surface energies exceed their liquids' measured surface tensions), were 1.3 J/m² too high on average, and their differences hardly beat predicting none (1.15 against 1.26 J/m²). The work functions of 41 faces, nearly all of elements, were 0.31 eV off, and 0.11 eV too low on average. Works between other compounds, and the distance, are unchecked. About a fifth of the library was added after this comparison: most of its magnets, ordered alloys and semimetals, every crystal of over 24 atoms, and those with Pr, Nd or a noble gas.", "properties": {"work of separation": {"bar": "missed, with an error in a change of 1.18 J/m², against a bar of 0.45 and 1.44 for predicting no change", "least_change_taken_as_resolved": "1.45 J/m²"}, "contact potential": {"bar": "missed, with an error in a change of 0.41 eV, against a bar of 0.30 and 0.82 for predicting no change", "least_change_taken_as_resolved": "0.45 eV"}}}, "warnings": ["Nothing tests how far the two crystals would react in time, or whether this interface could be grown. Other faces, endings or oxygen contents can give very different values."], "caution": "Some of these results are doubtful; see the notes after them.", "substrate": {"formula": "Cu3Sn", "space_group": "Pmmn", "lattice_lengths_A": [4.282, 5.459, 4.757], "face": "(021)", "cells_in_the_ending": 1, "outer_planes_before_relaxing": "Cu₃Sn, Cu₃Sn at 0.9 Å, Cu₃Sn at 2.4 Å", "on_the_relaxed_bare_face": "each element's outermost atom lies at a depth of 0.0 Å for Sn and 0.2 Å for Cu", "bare_work_function_eV": 4.54}, "film": {"formula": "Sb", "space_group": "R-3m", "lattice_lengths_A": [4.33, 4.33, 11.337], "face": "(0001)", "cells_in_the_ending": 1, "outer_planes_before_relaxing": "Sb, Sb at 1.5 Å", "note": "The lattice lengths are the unstrained crystal's, and the bare levels the strained film's.", "bare_work_function_eV": 4.1}, "fit": "6 cells of Sb(0001) on 2 of Cu₃Sn(021), with [1-210] along [100], in 93.9 Å² and 128 atoms; the film is strained by −1.1% and −2.5% in the plane and +2.4% along its normal", "values": {"work_of_separation_J_per_m2": 0.76, "shortest_distance_across_A": 2.58, "contact_potential_eV": -0.44}, "standard_errors": {}, "definitions": {"work_of_separation_J_per_m2": "The energy to part the interface into two relaxed slabs, with the film still strained.", "shortest_distance_across_A": "The shortest distance between an atom of the substrate and one of the film.", "contact_potential_eV": "The film's work function less the substrate's, on the bare faces that join."}, "search": ["the learned potential PET-MAD, with D3's dispersion, relaxed 32 placings, and has a work of separation of 1.03 J/m² for this one", "Cu₃Sn ends, before relaxing and in one cell of its face, in Cu₃Sn, Cu₃Sn at 0.9 Å, Cu₃Sn at 2.4 Å", "Sb ends, before relaxing and in one cell of its face, in Sb, Sb at 1.5 Å"], "other_endings": [], "bonding": "shortest distance across 2.58 Å (Sb–Cu, the film's atom first); contacts within 1.17 times their covalent radii and 0.7 Å of both atoms' shortest: Sb–Cu 8.5 per nm² at 2.58–3.04 Å, Sb–Sn 2.1 per nm² at 2.96–2.98 Å", "structure": {"cell_A": [[4.282, 0.0, 0.0], [0.0, 21.937, 0.0], [0.0, 0.0, 40.32]], "symbols": "Cu Cu Sn Cu Cu Sn Cu Cu Cu Cu Sn Cu Cu Sn Cu Cu Cu Cu Sn Cu Cu Sn Cu Cu Cu Cu Sn Cu Cu Sn Cu Cu Cu Cu Sn Cu Cu Sn Cu Cu Cu Cu Sn Cu Cu Sn Cu Cu Cu Cu Sn Cu Cu Sn Cu Cu Cu Cu Sn Cu Cu Sn Cu Cu Cu Cu Sn Cu Cu Sn Cu Cu Cu Cu Sn Cu Cu Sn Cu Cu Sb Sb Sb Sb Sb Sb Sb Sb Sb Sb Sb Sb Sb Sb Sb Sb Sb Sb Sb Sb Sb Sb Sb Sb Sb Sb Sb Sb Sb Sb Sb Sb Sb Sb Sb Sb Sb Sb Sb Sb Sb Sb Sb Sb Sb Sb Sb Sb", "substrate_atoms": 80, "positions_from_the_learned_potential_A": [[4.28, 10.46, 7.66], [4.28, 7.54, 7.74], [4.28, 4.82, 7.39], [4.28, 2.13, 7.73], [2.14, 0.82, 8.24], [2.14, 9.0, 7.96], [2.14, 6.27, 8.26], [2.14, 3.38, 8.29], [4.28, 6.27, 9.82], [4.28, 3.5, 9.9], [4.28, 0.73, 9.93], [4.28, 8.93, 9.89], [2.14, 7.66, 10.5], [2.14, 4.89, 10.58], [2.14, 2.19, 10.62], [2.14, 10.16, 10.62], [4.28, 2.24, 12.14], [0.0, 10.27, 12.18], [0.0, 7.55, 12.19], [0.0, 4.8, 12.21], [2.16, 3.5, 12.92], [2.16, 0.73, 12.88], [2.13, 8.98, 12.91], [2.14, 6.09, 13.04], [4.24, 9.07, 14.47], [4.28, 6.19, 14.56], [0.04, 3.49, 14.55], [0.05, 0.68, 14.52], [2.08, 10.33, 15.2], [2.12, 7.61, 15.31], [2.16, 4.91, 15.31], [2.23, 1.97, 15.25], [0.07, 5.01, 16.89], [0.19, 2.01, 16.77], [4.17, 10.3, 16.94], [4.26, 7.52, 17.06], [2.14, 6.24, 17.63], [2.37, 3.42, 17.56], [2.28, 0.73, 17.46], [2.03, 8.9, 17.61], [4.28, 21.43, 7.66], [4.28, 18.51, 7.74], [4.28, 15.79, 7.39], [4.28, 13.1, 7.73], [2.14, 11.79, 8.24], [2.14, 19.97, 7.96], [2.14, 17.24, 8.26], [2.14, 14.35, 8.29], [4.28, 17.24, 9.82], [4.28, 14.47, 9.9], [4.28, 11.7, 9.93], [4.28, 19.9, 9.89], [2.14, 18.62, 10.5], [2.14, 15.86, 10.58], [2.14, 13.16, 10.62], [2.14, 21.13, 10.62], [4.28, 13.2, 12.14], [0.0, 21.24, 12.18], [0.0, 18.52, 12.19], [0.0, 15.77, 12.21], [2.13, 14.47, 12.92], [2.13, 11.7, 12.88], [2.15, 19.95, 12.9], [2.14, 17.04, 13.05], [0.04, 20.05, 14.45], [0.01, 17.14, 14.57], [4.24, 14.47, 14.55], [4.24, 11.64, 14.51], [2.21, 21.31, 15.2], [2.17, 18.58, 15.26], [2.12, 15.87, 15.34], [2.05, 12.95, 15.25], [4.22, 15.98, 16.94], [4.1, 12.98, 16.74], [0.12, 21.26, 16.93], [0.03, 18.5, 16.97], [2.15, 17.24, 17.6], [1.93, 14.38, 17.6], [2.0, 11.7, 17.43], [2.24, 19.87, 17.54], [3.36, 20.33, 32.93], [1.22, 19.12, 31.39], [3.36, 17.92, 29.02], [1.22, 16.71, 27.49], [1.21, 19.14, 25.18], [3.36, 17.92, 23.63], [3.36, 20.35, 21.38], [1.25, 19.08, 19.77], [1.22, 16.67, 32.93], [3.36, 15.46, 31.39], [1.22, 14.26, 29.02], [3.36, 13.05, 27.49], [3.36, 15.48, 25.18], [1.24, 14.27, 23.63], [1.44, 16.73, 21.43], [3.56, 15.63, 19.74], [3.36, 13.02, 32.93], [1.22, 11.81, 31.39], [3.36, 10.6, 29.02], [1.22, 9.4, 27.49], [1.21, 11.82, 25.18], [3.35, 10.62, 23.58], [3.5, 13.11, 21.39], [1.38, 11.83, 19.92], [1.22, 9.36, 32.93], [3.36, 8.15, 31.39], [1.22, 6.95, 29.02], [3.36, 5.74, 27.49], [3.36, 8.17, 25.18], [1.21, 6.95, 23.63], [1.24, 9.34, 21.35], [3.36, 8.07, 19.69], [3.36, 5.71, 32.93], [1.22, 4.5, 31.39], [3.36, 3.29, 29.02], [1.22, 2.08, 27.49], [1.21, 4.51, 25.18], [3.32, 3.31, 23.63], [3.13, 5.77, 21.47], [1.01, 4.66, 19.82], [1.22, 2.05, 32.93], [3.36, 0.84, 31.39], [1.22, 21.57, 29.02], [3.36, 20.36, 27.49], [3.36, 0.85, 25.18], [1.22, 21.59, 23.6], [1.1, 2.14, 21.42], [3.21, 0.88, 19.9]], "relaxed_positions_A": [[4.28, 10.46, 7.66], [4.28, 7.54, 7.74], [4.28, 4.82, 7.39], [4.28, 2.13, 7.73], [2.14, 0.82, 8.24], [2.14, 9.0, 7.96], [2.14, 6.27, 8.26], [2.14, 3.38, 8.29], [4.28, 6.27, 9.82], [4.28, 3.5, 9.9], [4.28, 0.73, 9.93], [4.28, 8.93, 9.89], [2.14, 7.66, 10.5], [2.14, 4.89, 10.58], [2.14, 2.19, 10.62], [2.14, 10.16, 10.62], [4.28, 2.24, 12.14], [0.0, 10.27, 12.18], [0.0, 7.55, 12.19], [0.0, 4.8, 12.21], [2.15, 3.5, 12.9], [2.15, 0.73, 12.9], [2.14, 8.98, 12.9], [2.14, 6.07, 13.05], [4.26, 9.06, 14.46], [4.29, 6.16, 14.56], [0.03, 3.45, 14.57], [0.05, 0.63, 14.55], [2.1, 10.32, 15.23], [2.14, 7.6, 15.3], [2.15, 4.88, 15.3], [2.23, 1.92, 15.31], [0.03, 4.98, 16.87], [0.16, 1.97, 16.79], [4.21, 10.25, 16.97], [4.27, 7.48, 17.07], [2.12, 6.21, 17.59], [2.31, 3.41, 17.58], [2.25, 0.68, 17.53], [2.08, 8.84, 17.63], [4.28, 21.43, 7.66], [4.28, 18.51, 7.74], [4.28, 15.79, 7.39], [4.28, 13.1, 7.73], [2.14, 11.79, 8.24], [2.14, 19.97, 7.96], [2.14, 17.24, 8.26], [2.14, 14.35, 8.29], [4.28, 17.24, 9.82], [4.28, 14.47, 9.9], [4.28, 11.7, 9.93], [4.28, 19.9, 9.89], [2.14, 18.62, 10.5], [2.14, 15.86, 10.58], [2.14, 13.16, 10.62], [2.14, 21.13, 10.62], [4.28, 13.2, 12.14], [0.0, 21.24, 12.18], [0.0, 18.52, 12.19], [0.0, 15.77, 12.21], [2.13, 14.46, 12.9], [2.13, 11.7, 12.9], [2.14, 19.95, 12.89], [2.14, 17.03, 13.05], [0.02, 20.04, 14.46], [-0.0, 17.12, 14.57], [4.25, 14.42, 14.57], [4.24, 11.6, 14.54], [2.19, 21.29, 15.22], [2.15, 18.57, 15.27], [2.13, 15.84, 15.31], [2.05, 12.89, 15.32], [4.25, 15.95, 16.91], [4.13, 12.93, 16.78], [0.08, 21.21, 16.98], [0.02, 18.45, 16.98], [2.16, 17.2, 17.56], [1.97, 14.37, 17.61], [2.04, 11.65, 17.53], [2.21, 19.8, 17.61], [3.35, 20.38, 33.13], [1.21, 19.17, 31.6], [3.35, 17.96, 29.23], [1.2, 16.75, 27.7], [1.2, 19.18, 25.38], [3.34, 17.96, 23.8], [3.38, 20.41, 21.53], [1.29, 19.17, 19.94], [1.2, 16.72, 33.13], [3.35, 15.51, 31.6], [1.21, 14.31, 29.23], [3.34, 13.1, 27.7], [3.34, 15.52, 25.38], [1.22, 14.31, 23.83], [1.41, 16.77, 21.53], [3.53, 15.66, 19.8], [3.35, 13.06, 33.13], [1.21, 11.85, 31.6], [3.35, 10.65, 29.23], [1.2, 9.44, 27.7], [1.2, 11.87, 25.38], [3.33, 10.66, 23.78], [3.49, 13.18, 21.5], [1.37, 11.87, 20.04], [1.2, 9.41, 33.13], [3.35, 8.2, 31.6], [1.21, 6.99, 29.23], [3.34, 5.78, 27.7], [3.34, 8.21, 25.38], [1.2, 6.99, 23.82], [1.17, 9.39, 21.5], [3.28, 8.15, 19.86], [3.35, 5.75, 33.13], [1.21, 4.54, 31.6], [3.35, 3.34, 29.23], [1.2, 2.13, 27.7], [1.2, 4.56, 25.38], [3.32, 3.34, 23.82], [3.15, 5.82, 21.58], [1.03, 4.7, 19.92], [1.2, 2.09, 33.13], [3.35, 0.89, 31.6], [1.21, 21.62, 29.23], [3.34, 20.41, 27.7], [3.34, 0.9, 25.38], [1.21, 21.62, 23.8], [1.06, 2.2, 21.53], [3.18, 0.92, 20.01]], "largest_force_eV_per_A": 0.037}, "notes_on_the_results": {"warnings": ["Sb has few states at its Fermi level, which its faces, strain or doping can therefore move, and it's calculated without spin–orbit coupling."]}, "run_times": ["structure search with the learned potential PET-MAD and D3 (128 atoms): 146 s on 16 vCPUs (AMD EPYC).", "r²SCAN+rVV10 relaxation of a slab in our DFT code, 3 runs (48 to 128 atoms): 111 to 2,169 s each on 16 vCPUs (Intel Xeon).", "r²SCAN+rVV10 single point of a slab in our DFT code, 2 runs (80 to 128 atoms): 303 to 709 s each on 60 vCPUs (Intel Xeon).", "r²SCAN+rVV10 single point of a slab in our DFT code (48 atoms): 189 s on 16 vCPUs (Intel Xeon)."]}